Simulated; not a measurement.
{"formula": "YSc2Te", "space_group": "Cmcm", "property": "orbital make-up of the electronic states", "method": {"name": "r²SCAN+rVV10, with Löwdin's projections of the states", "program": "our DFT code", "known_error": "In our tests on 61 crystals, our DFT code and VASP agreed within 0.05 eV on a centre and 1 point on a share nine times in ten, but another choice of orbitals often changes a share by 10 to 60% of itself, and typically moves a centre by 0.1 eV, or by 0.3 for an early metal's d and 0.7 for a metal's p."}, "notes": ["Our DFT code projects the states on free atoms' orbitals, made orthogonal by Löwdin's method, and our own script averages over energy, so counts and shares are approximate.", "A shell's centre is the mean energy of the middle 80% of its filled states, over all its element's atoms, and its marks are the means around their 10% and 90% points. Its count includes its share of the bonds, so a formally empty shell has one too.", "Energies are from the Fermi level, and states are counted down to −17 eV. A shell may have gaps between its marks, so its centre is a mean and needn't be a level. Weight in a distant band can pull a mark far out, and the centre too.", "Densities of states are of both spins, and are converged to about 5%, except beside narrow peaks and in dips. Those at the Fermi level are averaged over about 0.1 eV, so beside a steep edge they take in its tail.", "The rest of the states lies in shells that aren't named, such as most elements' outer s, or in no orbital, as between the atoms. Most metals' empty p shells aren't projected on, so their neighbours' counts and shares take in part of that weight.", "The d shells of Y and Sc are wide enough to take in part of the neighbours' states, so their weight in the filled states and at the Fermi level can be too high.", "These states are calculated without spin–orbit coupling, which would split Te 5p."], "caution": "The crystal's structure or ground state is in some doubt; see the notes after the results.", "values": {"filled_shells": {"Y 4d": {"electrons_per_atom": 2.3, "centre_eV": -1.4, "lower_mark_eV": -5.6, "upper_mark_eV": -0.3}, "Sc 3d": {"electrons_per_atom": 1.9, "centre_eV": -1.15, "lower_mark_eV": -4.8, "upper_mark_eV": -0.2}, "Te 5s": {"electrons_per_atom": 1.6, "centre_eV": -12.79, "lower_mark_eV": -13.1, "upper_mark_eV": -11.5}, "Te 5p": {"electrons_per_atom": 4.4, "centre_eV": -4.67, "lower_mark_eV": -5.7, "upper_mark_eV": -2.9}}, "states_at_the_fermi_level_per_eV_per_atom": 0.77, "mean_states_per_eV_per_atom_in_ranges_from_the_fermi_level": {"−1.5 to 0 eV": 0.97, "−0.3 to 0 eV": 0.77, "0 to 0.3 eV": 0.86, "0 to 1.5 eV": 0.95}, "shares_at_the_fermi_level_percent": {"Sc 3d": 63, "Y 4d": 24, "Te 5p": 2, "the rest": 11}, "states_at_the_fermi_level_per_eV_per_atom_of_its_element": {"Y 4d": 0.73, "Sc 3d": 0.97, "Te 5s": 0.007, "Te 5p": 0.059}}, "structure": {"cell": {"a": 3.897, "b": 11.48, "c": 9.067}, "sites": [["Y", "4c", 0, 0.0524, 0.25], ["Sc", "8f", 0, 0.3621, 0.0386], ["Te", "4c", 0, 0.7668, 0.25]], "relaxed_in": "r²SCAN+rVV10", "starting_structure": "a calculated one from the Alexandria database"}, "ground_state": {"method": "r²SCAN+rVV10", "program": "our DFT code", "energy_above_hull_meV_per_atom": 39, "magnetic_order": "ferromagnetic", "kind_of_order_is_decided_in_this_method": false}, "notes_on_the_results": {"notes": ["Within 1.5 eV of the Fermi level the density of states, per eV and atom and averaged over about 0.1 eV, is highest (1.60) at −0.45 eV. It stays above half of that from −1.08 to −0.18 eV. Within 1.5 eV of the Fermi level it is lowest (0.54) at −1.25 eV.", "The remaining notes are on the crystal's structure and ground state.", "The magnetic order is undecided, since the lowest states are too close to rank with confidence. DFT often gives a metal weak moments that the real one lacks, so this one's may not be real."]}, "run_times": {"this_property": ["Our DFT code, r²SCAN+rVV10 single point with density of states (8 atoms, 400 k-points, 2,592-point k-mesh for the density of states, spin-polarised): 80 s on 16 vCPUs (AMD EPYC)."]}}